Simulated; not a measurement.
{"formula": "Mo2Ni6P3", "space_group": "Pmmn", "property": "electric field gradients and quadrupole couplings", "method": {"name": "r²SCAN", "program": "our DFT code", "known_error": "In our tests on 74 crystals, 83 quadrupole couplings of various elements lay typically 10% from the measured ones, and within 25% four times in five, though small ones can be far off."}, "notes": ["The gradients are for atoms at rest. Vzz is the tensor's principal value of largest size. A coupling is the size of eQVzz/h, for the isotope's tabulated quadrupole moment Q (Stone, IAEA, INDC(NDS)-0833, 2021). A site's number counts its element's sites in the structure's order.", "The gradient at Ni1, Ni2, Ni3 and Ni4 is less sure than the known error says. In our repeats of gradients over 0.3 × 10²¹ V/m² that passed our other checks, our DFT code's and VASP's sizes differed by over a quarter at 17 of 48 sites of Ni and 12 of 44 of Ir, against 4% of all others."], "values": {"sites": {"Mo": {"Vzz_1e21_V_per_m2": -5.59, "asymmetry": 0.36, "Vzz_axis": "towards a neighbouring P", "isotope": "95Mo", "quadrupole_coupling_size_MHz": 2.98, "highest_NQR_line_MHz": 0.871}, "Ni1": {"Vzz_1e21_V_per_m2": 0.24, "asymmetry": 0.11, "isotope": "61Ni", "quadrupole_coupling_size_MHz": 0.922, "highest_NQR_line_MHz": 0.462}, "Ni2": {"Vzz_1e21_V_per_m2": -0.42, "asymmetry": 0.37, "isotope": "61Ni", "quadrupole_coupling_size_MHz": 1.66, "highest_NQR_line_MHz": 0.85}, "Ni3": {"Vzz_1e21_V_per_m2": -1.73, "asymmetry": 0.56, "isotope": "61Ni", "quadrupole_coupling_size_MHz": 6.76, "highest_NQR_line_MHz": 3.55}, "Ni4": {"Vzz_1e21_V_per_m2": -3.66, "asymmetry": 0.57, "isotope": "61Ni", "quadrupole_coupling_size_MHz": 14.3, "highest_NQR_line_MHz": 7.54}, "P1": {"Vzz_1e21_V_per_m2": -2.74, "asymmetry": 0.06}, "P2": {"Vzz_1e21_V_per_m2": 2.02, "asymmetry": 0.69}}}, "structure": {"origin_choice": 2, "cell": {"a": 3.489, "b": 12.842, "c": 5.649}, "sites": [["Mo", "4e", 0.25, 0.082, 0.1168], ["Ni", "2a", 0.25, 0.25, 0.7248], ["Ni", "2b", 0.25, 0.75, 0.9404], ["Ni", "4e", 0.25, 0.0397, 0.6367], ["Ni", "4e", 0.25, 0.6515, 0.5501], ["P", "2a", 0.25, 0.25, 0.3251], ["P", "4e", 0.25, 0.6124, 0.178]], "relaxed_in": "r²SCAN", "starting_structure": "a calculated one from the Materials Project"}, "ground_state": {"method": "r²SCAN", "program": "our DFT code", "energy_above_hull_meV_per_atom": 0, "magnetic_order": "none"}, "notes_on_the_results": {"notes": ["By Löwdin's projections, Mo's d orbitals hold 5.54 electrons, and dxy + dx²−y² − (dxz + dyz)/2 − dz² is −0.05, with z along the axis of Vzz. These counts move charge from anions to cations, so they compare only between sites with like neighbours, and to about 0.03 electron. A positive imbalance makes Vzz more positive, but uneven p orbitals, which aren't counted, often outweigh it.", "At Ni1, Ni2, Ni3, Ni4, P1 and P2, a coarser mesh of k-points may change the gradient by up to a quarter, or by 0.04 × 10²¹ V/m² where it is small."]}, "run_times": {"this_property": ["Our DFT code, r²SCAN single point with electric field gradients, 2 runs (22 atoms): 24 s (360 k-points) and 40 s (756 k-points) on 16 vCPUs (AMD EPYC).", "Our DFT code, r²SCAN single point (22 atoms, 360 k-points): 47 s on 16 vCPUs (AMD EPYC).", "Together these used 30 vCPU-minutes."]}}